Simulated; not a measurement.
{"formula": "Mg2(SeO3)F2", "space_group": "Pnma", "property": "relaxed structure and formation energy", "method": {"name": "r²SCAN", "program": "dft", "known_error": "On oxides and halides in our tests, it missed measured formation enthalpies by 0.07 eV per atom and volumes by 1% on average. Its competing phases and elements may have used any of our builds. Put on one zero, their energies agreed within 0.13 meV per atom in nine of ten, but about one magnetic run in fifty ended in another state."}, "notes": ["A learned potential took the relaxation's first steps, and DFT finished it. No distortion of lower symmetry was looked for, except any that an order of spins or orbitals brings, so the crystal may be unstable against one.", "The hull is built from a list of measured and predicted phases of these elements, in the same method. Most of those were relaxed by a learned potential and then loosely by DFT, which in a few left the potential's cell as it was.", "A label such as O1 counts that element's sites, in the structure's order.", "Our list of phases has no other structure of this formula, so none was compared.", "The gap in r²SCAN is typically 20 to 30% too narrow, by our tests."], "values": {"formation_energy_eV_per_atom": -2.583, "energy_above_hull_meV_per_atom": 0, "cohesive_energy_eV_per_atom": 4.61, "band_gap_eV": 5.76, "gap_is_direct": false, "least_direct_gap_eV": 5.81, "density_g_per_cm3": 3.78, "volume_Å3_per_atom": 11.74, "magnetic_order": "none", "dimensions_of_bonding": 3, "is_polar": false, "nearest_neighbours_Å": {"Se–O": 1.7, "Mg–F": 2.01}, "neighbours": {"Mg": "3 F (1 at 2.01 and 2 at 2.03 Å) and 3 O (1 at 2.03, 1 at 2.09 and 1 at 2.12 Å) [MgF₃O₃ octahedron, angles 78 to 99°]", "Se": "3 O (2 at 1.70 and 1 at 1.73 Å) [SeO₃ trigonal pyramid]", "O1": "1 Se at 1.73 Å and 2 Mg at 2.09 Å", "O2": "1 Se at 1.70 Å and 2 Mg at 2.03 and 2.12 Å", "F": "3 Mg (1 at 2.01 and 2 at 2.03 Å)"}, "shortest_distances_of_other_pairs_Å": {"Mg–Mg": 3.16}, "lowest_mixture_of_other_formulas": [{"formula": "MgSeO3", "space_group": "C2/c", "share_of_atoms": 0.625, "formation_energy_eV_per_atom": -1.79, "structure_is_by_analogy": true}, {"formula": "MgF2", "space_group": "P4_2/mnm", "share_of_atoms": 0.375, "formation_energy_eV_per_atom": -3.835, "structure_is_from": "the Materials Project"}], "energy_above_that_mixture_meV_per_atom": -26}, "structure": {"cell": {"a": 7.156, "b": 10.107, "c": 5.193}, "sites": [["Mg", "8d", 0.0938, 0.0629, 0.2469], ["Se", "4c", 0.3193, 0.25, 0.8477], ["O", "4c", 0.163, 0.25, 0.1027], ["O", "8d", 0.0407, 0.621, 0.4273], ["F", "8d", 0.159, 0.5417, 0.9251]], "relaxed_in": "r²SCAN", "before_relaxation": {"source": "a guess, made by putting other elements into another crystal's structure, and relaxing or resizing it with learned potentials", "space_group": "Pnma", "cell": {"a": 7.162, "b": 10.087, "c": 5.204}, "sites": [["Mg", "8d", 0.0937, 0.062, 0.2479], ["Se", "4c", 0.3188, 0.25, 0.8502], ["O", "4c", 0.1635, 0.25, 0.1066], ["O", "8d", 0.0399, 0.6209, 0.4274], ["F", "8d", 0.1591, 0.5416, 0.9259]]}}, "notes_on_the_results": {"notes": ["Through its 3 O and 3 F, Mg shares edges with 2 Mg, and corners with 5 Mg (Mg–F/O–Mg 125 to 130°) and 3 Se. Through its 3 O, Se shares corners with 6 Mg.", "The formation energy is relative to hcp Mg, trigonal Se, O₂ molecules and F₂ molecules.", "The relaxed crystal is itself among the listed phases, one built by analogy with a form of Zn₂SeO₃F₂.", "No moments survive from a start with parallel spins.", "The band gap is indirect, from the zone-boundary point k = (0, 0.5, 0.5) to a point near k = (0, 0, 0.14). The least direct gap lies at a point near k = (0, 0, 0.29). Here k is in the reciprocal axes of the conventional cell."]}, "run_times": {"relaxation_and_ground_state": ["The learned potential PET-MAD, first guess at the structure, which DFT may not use (32 atoms): 14 s on 4 vCPUs (AMD EPYC).", "r²SCAN single point, 2 runs (32 atoms): 8 s (108 k-points) and 10 s (36 k-points, spin-polarised) on 16 vCPUs (AMD EPYC).", "r²SCAN relaxation (32 atoms, 36 k-points, 5 steps): 11 s on 16 vCPUs (AMD EPYC).", "r²SCAN single point with band energies, 2 runs (32 atoms, 36 k-points): 17 s (bands at 65 k-points) and 19 s (bands at 38 k-points) on 16 vCPUs (AMD EPYC).", "Together these used 18 vCPU-minutes."]}}